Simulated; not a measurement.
{"material": "amorphous Ge₂₁Sn₁₂Se₆₇", "nominal_atomic_percent": {"Ge": 21.0, "Se": 67.0, "Sn": 12.0}, "how_its_cells_were_made": "A learned potential (a NEP) cooled 6 melts of about 100 atoms (starting temperature 1200 K) at 0.7 K/ps, under 0.3 GPa, and another, PET-MAD, annealed them. VASP, in r²SCAN+rVV10 without spin, then relaxed each glass's atoms and volume at 0 K. The melts were cooled under a load, which was chosen to bring six trial glasses near their measured densities. So fast a quench leaves more disorder than a real glass has, and the composition may really crystallise or unmix.", "cell": "Number 6 of 6. One cell's values scatter about the glass's.", "atoms_in_the_cell": {"Ge": 21, "Se": 67, "Sn": 12}, "structure": {"method": "A learned potential's quench, last relaxed in r²SCAN+rVV10 by our DFT code.", "cubic_cell_side_angstrom": 14.477, "positions_angstrom": {"Ge": [[2.44, 7.18, 12.01], [11.57, 4.32, 6.36], [6.79, 2.81, 10.54], [13.56, 0.48, 12.36], [13.36, 6.64, 8.18], [4.74, 9.8, 3.98], [5.12, 5.44, 13.39], [12.72, 10.3, 2.42], [5.37, 12.18, 12.38], [10.54, 1.91, 14.31], [11.88, 13.76, 9.15], [2.43, 13.93, 13.6], [7.85, 5.22, 5.87], [4.0, 1.87, 8.45], [2.91, 1.0, 5.67], [8.26, 0.42, 1.3], [1.84, 5.81, 0.63], [11.59, 9.55, 14.15], [1.97, 8.6, 8.65], [9.74, 11.57, 7.18], [10.07, 8.34, 11.73]], "Se": [[4.73, 14.32, 13.33], [6.41, 3.42, 12.86], [6.56, 9.42, 2.54], [10.81, 7.32, 13.74], [6.53, 0.5, 10.34], [14.43, 5.19, 13.81], [4.74, 10.38, 13.71], [3.86, 0.95, 3.51], [2.09, 3.96, 3.53], [3.66, 4.27, 0.4], [2.09, 13.17, 1.32], [8.03, 12.9, 8.1], [12.42, 4.08, 4.12], [12.97, 3.2, 7.92], [9.81, 11.67, 4.8], [5.75, 4.18, 5.3], [12.02, 11.69, 7.99], [13.29, 12.45, 3.35], [2.78, 1.29, 10.36], [7.72, 8.56, 11.28], [4.6, 7.75, 5.21], [14.34, 8.69, 7.54], [11.1, 10.45, 12.02], [7.42, 6.33, 7.87], [4.89, 11.92, 10.06], [1.62, 12.21, 12.26], [1.26, 12.13, 8.25], [10.55, 0.77, 2.0], [2.61, 7.88, 14.27], [1.57, 9.08, 10.94], [1.17, 5.14, 11.81], [2.77, 3.06, 6.78], [3.31, 6.75, 8.35], [13.83, 9.7, 0.39], [5.47, 3.7, 8.81], [12.7, 6.35, 10.46], [11.46, 6.64, 6.74], [2.64, 9.99, 2.95], [10.48, 10.41, 1.58], [4.44, 14.39, 7.14], [1.12, 1.42, 13.19], [0.25, 4.81, 7.61], [12.18, 2.39, 12.66], [6.99, 2.45, 1.76], [10.93, 0.85, 7.64], [8.81, 9.47, 7.78], [13.96, 0.1, 10.0], [10.46, 13.7, 11.01], [8.68, 6.31, 3.93], [5.37, 11.63, 5.42], [8.69, 0.72, 13.46], [13.27, 8.96, 4.2], [10.21, 4.19, 0.48], [8.09, 10.56, 9.9], [9.09, 3.17, 10.25], [7.7, 12.18, 12.41], [4.53, 6.34, 11.26], [13.66, 1.8, 1.62], [12.7, 13.22, 13.72], [1.19, 6.04, 2.92], [7.96, 0.52, 5.16], [2.88, 10.55, 7.55], [10.47, 6.89, 9.95], [6.91, 6.64, 14.41], [9.35, 3.43, 6.44], [7.14, 12.85, 1.74], [0.62, 0.33, 5.31]], "Sn": [[14.48, 2.45, 3.94], [6.1, 6.73, 2.9], [8.64, 5.12, 12.85], [7.47, 12.6, 4.3], [6.12, 1.95, 4.14], [8.97, 0.59, 9.43], [2.69, 13.17, 10.13], [5.59, 8.33, 7.66], [7.34, 9.89, 13.94], [14.12, 13.78, 1.32], [9.54, 3.48, 3.12], [0.82, 10.69, 4.85]]}}, "density": {"method": "The volume that VASP's r²SCAN+rVV10 gave after the learned potential's quench.", "known_error": "It was about 4% under the measured density in 32 chalcogenide glasses and films.", "g_per_cm3": 4.51}, "thermal_conductivity": {"method": "Calculated by the harmonic theory of Allen and Feldman, in r²SCAN+rVV10 without spin, by our plane-wave PAW DFT code. That relaxed the cell's atoms again at its volume, to 0.003 eV/Å, and found its force constants by perturbation theory, at 300 eV and Γ. They were interpolated to 4×4×4 wavevectors, with the long-ranged forces of the Born charges. A mode's diffusivity sums its couplings to the others by the heat flux, and we gave that sum's delta function a Gaussian's standard deviation of 0.38 meV, which is four spacings of the lower half of the modes. The modes have Bose–Einstein statistics, and the structure is frozen at every temperature. Anharmonicity, the long free paths of sound waves, any electrons' heat and a film's interfaces are left out.", "known_error": "It usually reads low, and it failed its check on changes. For about 35 chalcogenide glasses and films at room temperature, it gave a median of about 0.75 of the measured value, and 0.6 to 1.15 for eight in ten. Most bulk selenides read about 0.7, as did Ge₂Sb₂Te₅, the best-measured film, while one laboratory's films and two Te-rich glasses mostly read high. It followed the changes among bulk Ge–Ga–Se glasses, but among like tellurides it did worse than assuming none. Other temperatures are unchecked, and many such glasses soften or crystallise below 600 K.", "at_300_k_w_per_m_k": 0.149, "along_x_y_and_z_at_300_k_w_per_m_k": [0.154, 0.132, 0.161], "by_temperature_w_per_m_k": {"100 K": 0.134, "150 K": 0.142, "200 K": 0.146, "250 K": 0.148, "300 K": 0.149, "400 K": 0.15, "500 K": 0.151, "600 K": 0.151}}, "dielectric_response": {"method": "Perturbation theory in r²SCAN+rVV10 by our DFT code, on one shifted k-point, with the ions' part from the harmonic modes at Γ. One soft mode can dominate that part in a cell.", "known_error": "These weren't checked against measurements, and defect levels in a quenched cell's gap can inflate them. In 99 chalcogenide cells the electronic constant was a median 6% above that of a method in VASP, and the static one 9%.", "electronic_dielectric_constant": 7.38, "static_dielectric_constant": 12.1, "mean_born_charges_e": {"Ge": 2.47, "Se": -1.31, "Sn": 2.98}}, "run_times": ["r²SCAN+rVV10 relaxation, perturbation theory with a field and Allen–Feldman sums in our DFT code (100 atoms): 1,093 s on 16 vCPUs (AMD EPYC)."]}